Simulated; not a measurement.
{"formula": "ZnIn2Te2S2", "space_group": "C2", "property": "band gap", "method": {"name": "HSE06, without phonons or spin–orbit coupling, but for the values that name the coupling", "program": "dft", "known_error": "In our tests on 150 semiconductors to which it gave 1 to 4 eV, HSE06 missed the measured gap by 0.3 eV on average, and was up to about 1 eV too narrow in ionic ones."}, "notes": ["The change that spin–orbit coupling makes to the gap is from HSE06 made self-consistent with it.", "In our tests on 16 gaps under 4 eV, HSE06 with the coupling was 0.2 eV narrower than measured on average, and it can be 1 eV narrower in an ionic crystal."], "values": {"band_gap_eV": 1.51, "gap_type": "direct", "valence_top_at": "Γ", "conduction_bottom_at": "Γ", "least_direct_gap_eV": 1.51, "band_gap_with_spin_orbit_eV": 1.42, "least_direct_gap_with_spin_orbit_eV": 1.42}, "structure": {"cell": {"a": 8.179, "b": 11.522, "c": 5.893, "beta": 133.61}, "sites": [["Zn", "2a", 0, 0, 0], ["In", "2a", 0, 0.5071, 0], ["In", "2b", 0, 0.7756, 0.5], ["Te", "4c", 0.204, 0.1469, 0.4742], ["S", "4c", 0.2437, 0.8869, 0.004]], "relaxed_in": "r²SCAN+rVV10", "starting_structure": "a calculated one from the Open Quantum Materials Database"}, "ground_state": {"method": "r²SCAN+rVV10", "program": "dft", "energy_above_hull_meV_per_atom": 64, "band_gap_eV": 1.08, "band_gap_with_spin_orbit_eV": 1.01, "magnetic_order": "none"}, "run_times": {"this_property": ["HSE06 single point with band energies (7 atoms, 75 k-points, bands at 5 k-points): 21 s on 16 vCPUs (AMD EPYC).", "HSE06 single point (7 atoms, 16 k-points): 8 s on 16 vCPUs (AMD EPYC).", "HSE06+SOC single point (7 atoms, 16 k-points): 32 s on 16 vCPUs (AMD EPYC).", "Together these used 16 vCPU-minutes."]}}